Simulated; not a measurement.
{"formula": "YSc2In3Se6", "space_group": "C2/m", "property": "electric field gradients and quadrupole couplings", "method": {"name": "r²SCAN+rVV10", "program": "dft", "known_error": "In our tests on 74 crystals, 83 quadrupole couplings of various elements lay typically 10% from the measured ones, and within 25% four times in five, though small ones can be far off."}, "notes": ["The gradients are for atoms at rest. Vzz is the tensor's principal value of largest size. A coupling is the size of eQVzz/h, for the isotope's tabulated quadrupole moment Q (Stone, IAEA, INDC(NDS)-0833, 2021). A site's number counts its element's sites in the structure's order.", "Spin–orbit coupling is left out, which can move the gradients at and beside In. In our tests it moved some heavy elements' by next to nothing, and Bi's in Bi₂Se₃ by over half."], "caution": "Some of these results are doubtful; see the notes after them.", "values": {"sites": {"Y": {"Vzz_1e21_V_per_m2": 1.06, "asymmetry": 0.91}, "Sc": {"Vzz_1e21_V_per_m2": 0.27, "asymmetry": 0.69, "isotope": "45Sc", "quadrupole_coupling_size_MHz": 1.44, "highest_NQR_line_MHz": 0.294}, "In1": {"Vzz_1e21_V_per_m2": -3.21, "asymmetry": 0.24, "Vzz_axis": "along c", "isotope": "115In", "quadrupole_coupling_size_MHz": 59.8, "highest_NQR_line_MHz": 9.92}, "In2": {"Vzz_1e21_V_per_m2": -2.74, "asymmetry": 0.31, "Vzz_axis": "at 41° to its shortest bond (to Se)", "isotope": "115In", "quadrupole_coupling_size_MHz": 51.1, "highest_NQR_line_MHz": 8.44}, "Se1": {"Vzz_1e21_V_per_m2": 3.21, "asymmetry": 0.5}, "Se2": {"Vzz_1e21_V_per_m2": 3.86, "asymmetry": 0.38}}}, "structure": {"cell": {"a": 6.879, "b": 11.895, "c": 7.959, "beta": 106.67}, "sites": [["Y", "2a", 0, 0, 0], ["Sc", "4g", 0, 0.3332, 0], ["In", "2d", 0, 0.5, 0.5], ["In", "4h", 0, 0.1625, 0.5], ["Se", "4i", 0.2799, 0, 0.7994], ["Se", "8j", 0.2414, 0.1733, 0.2053]], "relaxed_in": "r²SCAN+rVV10", "starting_structure": "a calculated one from the Alexandria database"}, "ground_state": {"method": "r²SCAN+rVV10", "program": "dft", "energy_above_hull_meV_per_atom": 40, "magnetic_order": "none"}, "notes_on_the_results": {"notes": ["By Löwdin's projections, In1's p orbital along the axis of Vzz holds 0.37 electrons, and the two across it 0.32 each on average; In2's p orbital along the axis of Vzz holds 0.37 electrons, and the two across it 0.32 each on average. These counts move charge from anions to cations, so they compare only between sites with like neighbours, and to about 0.03 electron. In our tests an imbalance of under 0.2 electron followed the gradient poorly.", "Where the asymmetry is near 1, Vzz's sign and axis say little.", "The remaining notes are on the crystal's structure and ground state.", "In r²SCAN+rVV10, a gap as narrow as this crystal's is often half the real one, or less."]}, "run_times": {"this_property": ["r²SCAN+rVV10 single point with electric field gradients (12 atoms, 160 k-points): 13 s on 16 vCPUs (AMD EPYC).", "r²SCAN+rVV10 single point (12 atoms, 160 k-points): 16 s on 16 vCPUs (AMD EPYC).", "Together these used 7.7 vCPU-minutes."]}}